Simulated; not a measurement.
{"formula": "C12H10ClFN2O2", "space_group": "P-1", "property": "spin–orbit splittings at the band edges", "method": {"name": "r²SCAN with spin–orbit coupling", "program": "dft", "known_error": "In our tests on 11 semiconductors with no atom heavier than tellurium, r²SCAN's split-off energies were typically 5% under the measured ones (in Carrier and Wei, arXiv:cond-mat/0403409), while its gaps are usually too narrow, and its spin splittings have had only one test against measurement (Sakano et al., arXiv:1205.3005)."}, "notes": ["The bands, and so the gap, were made self-consistent with spin–orbit coupling, with no atom moved.", "The crystal has an inversion, which with time reversal keeps every level twofold, so no band's spins are split.", "Coordinates of k are in the reciprocal axes of the conventional cell.", "The remaining notes are on the crystal's structure and ground state.", "In a crystal of molecules, the gap in r²SCAN+rVV10 was typically 35 to 45% narrower than by G₀W₀ in our tests."], "structure": {"cell": {"a": 6.659, "b": 7.843, "c": 11.68, "alpha": 83.31, "beta": 83.21, "gamma": 68.18}, "sites": [["C", "2i", -0.001, 0.2333, 0.4791], ["C", "2i", 0.0048, 0.3589, 0.3862], ["C", "2i", 0.1742, 0.1635, 0.5457], ["C", "2i", 0.1844, 0.4126, 0.3607], ["C", "2i", 0.2429, 0.7346, 0.9095], ["C", "2i", 0.2486, 0.9104, 0.8968], ["C", "2i", 0.2549, 0.6448, 0.0193], ["C", "2i", 0.2741, 0.9106, 0.0897], ["C", "2i", 0.2758, 0.731, 0.1128], ["C", "2i", 0.3153, 0.6258, 0.2283], ["C", "2i", 0.3529, 0.215, 0.5239], ["C", "2i", 0.3589, 0.3402, 0.4304], ["H", "2i", 0.0425, 0.575, 0.2169], ["H", "2i", 0.1326, 0.5813, 0.666], ["H", "2i", 0.1396, 0.8083, 0.4993], ["H", "2i", 0.2215, 0.236, 0.9152], ["H", "2i", 0.228, 0.6695, 0.836], ["H", "2i", 0.2406, 0.9869, 0.813], ["H", "2i", 0.2502, 0.5072, 0.0321], ["H", "2i", 0.3218, 0.3365, 0.8123], ["H", "2i", 0.4837, 0.1605, 0.5806], ["H", "2i", 0.4954, 0.3847, 0.4128], ["O", "2i", 0.1896, 0.3482, 0.8627], ["O", "2i", 0.4711, 0.6163, 0.2804], ["N", "2i", 0.1766, 0.5383, 0.2639], ["N", "2i", 0.2602, 0.9985, 0.9858], ["Cl", "2i", 0.275, 0.0371, 0.202], ["F", "2i", 0.1689, 0.0403, 0.6365]], "relaxed_in": "r²SCAN+rVV10", "starting_structure": "a measured one from the Crystallography Open Database"}, "values": {"r²SCAN_gap_without_the_coupling_eV": 3.04, "r²SCAN_gap_with_the_coupling_eV": 3.04, "valence_top_at": "zone-boundary point k = (0, 0.5, 0.5)", "conduction_bottom_at": "Γ", "valence_spin_splitting_meV": 0, "valence_spin_splitting_coefficient_α_eV_Å": 0, "conduction_spin_splitting_meV": 0, "conduction_spin_splitting_coefficient_α_eV_Å": 0}, "ground_state": {"method": "r²SCAN+rVV10", "program": "dft", "energy_above_hull_meV_per_atom": 279, "magnetic_order": "none"}, "notes_on_the_results": {"notes": ["Without the coupling, neither edge is a threefold level that lies clear of the other bands, so no split-off energy is given.", "The remaining notes are on the crystal's structure and ground state.", "Its volume ends 6% smaller than in the measured structure from which it began. The calculation leaves out thermal and zero-point expansion."]}, "run_times": {"this_property": ["r²SCAN single point, 2 runs (56 atoms): 17 s (18 k-points) and 38 s (80 k-points) on 16 vCPUs (Intel Xeon).", "r²SCAN single point with band energies, 3 runs (56 atoms, 18 k-points): from 11 s (bands at 15 k-points) to 70 s (bands at 109 k-points) on 16 vCPUs, summing to 98 s.", "r²SCAN+SOC single point with band energies (56 atoms, 18 k-points, with a search for the band edges over many further k-points): 20 s on 16 vCPUs (AMD EPYC).", "Together these used 46 vCPU-minutes."]}}